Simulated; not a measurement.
{"formula": "Ti4GeSi3", "space_group": "P2_1/m", "property": "dilute substitutional solute", "of": {"solute": "Pd"}, "method": {"name": "r²SCAN supercell, relaxed in a fixed cell and corrected for its strain", "program": "dft", "known_error": "In pure non-magnetic metals, plain r²SCAN missed 22 measured heats of solution by 0.13 eV on average and up to 0.5, 32 changes of volume by 0.6 Å³ and up to 3.8, with transition metals' the worst, and 18 bindings with a vacancy by 0.07 eV and up to 0.2, and all three heats at saturation were 0.3 to 0.7 eV too high; no compound was checked."}, "notes": ["One atom of Pd took the place of one of Ti or Si or Ge in a supercell of 96 atoms that repeats every 10.0 Å, and the atoms were relaxed in the fixed cell. Each of eight unlike sites was calculated.", "No site between the atoms was calculated. Each relaxation kept its starting symmetry, so a lower form with less would have been missed. Zero-point motion and the entropy of vibrations are left out.", "An element's sites are numbered in the order in which the structure lists them."], "structure": {"cell": {"a": 5.018, "b": 3.649, "c": 13.133, "beta": 90.07}, "sites": [["Ti", "2e", 0.1252, 0.25, 0.0842], ["Ti", "2e", 0.1288, 0.25, 0.5871], ["Ti", "2e", 0.3662, 0.25, 0.8399], ["Ti", "2e", 0.3715, 0.25, 0.3413], ["Ge", "2e", 0.847, 0.25, 0.7737], ["Si", "2e", 0.6423, 0.25, 0.0223], ["Si", "2e", 0.6446, 0.25, 0.5214], ["Si", "2e", 0.8465, 0.25, 0.2735]], "relaxed_in": "r²SCAN", "starting_structure": "an ordered model of a disordered alloy, made by putting other elements into a structure from the Materials Project or the Crystallography Open Database and relaxing it with the learned potential PET-OMat"}, "values": {"replaces": "Ti", "site": ["Ti", "2e", 0.1252, 0.25, 0.0842], "heat_of_solution_from_its_element_eV": 0.59, "chemical_potential_of_the_replaced_atom_for_that_heat_from_its_element_eV": -1.33, "heat_of_solution_at_saturation_eV": 1.61, "change_of_volume_Å3_per_solute_atom": 1.7}, "ground_state": {"method": "r²SCAN", "program": "dft", "energy_above_hull_meV_per_atom": 14, "magnetic_order": "none"}, "notes_on_the_results": {"notes": ["Its heat of solution on Ti1 is 0.59 eV, counted from fcc Pd (space group Fm-3m, ferromagnetic in r²SCAN, unlike the real metal; the moments lower it by about 10 meV per atom). That is for the growth of the host that favours the solute most, with a chemical potential, counted from the element at 0 K, of −1.33 eV for Ti, in equilibrium with elemental Ge and solid TiSi from the Materials Project. It would be 0.60 eV on Ti4, 0.62 eV on Ti2, 0.69 eV on Ti3, 0.76 eV on Si3, 0.78 eV on Ge, 0.86 eV on Si2 and 0.87 eV on Si1, in the growth that favours each. At saturation the heat on Ti1 is 1.61 eV, with chemical potentials, counted from the elements at 0 K, of −1.02 eV for Pd and −1.33 eV for Ti, in equilibrium with elemental Ge, solid TiSi from the Materials Project and solid TiPdSi from the Materials Project. The higher that is, the less dissolves.", "Relaxing moves the nearest atoms: 5 Si by 0.02 Å outwards on average; 2 Ge by 0.05 Å inwards on average. By the cell's stress and the host's bulk modulus, each atom of Pd would swell the crystal by 1.7 Å³, or 11% of a mean atom's volume. The Pd has next to no moment."]}, "run_times": {"this_property": ["Choice of a supercell: 2 s on 16 vCPUs (AMD EPYC).", "r²SCAN single point, 19 runs: from 19 s (16 atoms, 576 k-points) to 7.1 min (96 atoms, 96 k-points) on 16 vCPUs (AMD EPYC), summing to 61 min.", "r²SCAN relaxation in a fixed cell, 16 runs (96 atoms, 12 k-points): from 70 s (4 steps) to 2.4 min (5 steps) on 16 vCPUs (AMD EPYC), summing to 25 min.", "Together these used 23 vCPU-hours.", "Its runs, timed or not, include those on the perfect crystal, but not any shared ones behind its elements' energies and its competing phases."]}}